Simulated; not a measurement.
{"formula": "C17H14Cl2O3", "space_group": "P-1", "property": "orbital make-up of the electronic states", "method": {"name": "r²SCAN+rVV10, with Löwdin's projections of the states", "program": "our DFT code", "known_error": "In our tests on 61 crystals, our DFT code and VASP agreed within 0.05 eV on a centre and 1 point on a share nine times in ten, but another choice of orbitals often changes a share by 10 to 60% of itself, and typically moves a centre by 0.1 eV, or by 0.3 for an early metal's d and 0.7 for a metal's p."}, "notes": ["Our DFT code projects the states on free atoms' orbitals, made orthogonal by Löwdin's method, and our own script averages over energy, so counts and shares are approximate.", "A shell's centre is the mean energy of the middle 80% of its filled states, over all its element's atoms, and its marks are the means around their 10% and 90% points. Its count includes its share of the bonds, so a formally empty shell has one too.", "What a shell has below the lowest energy that is counted, as in the 2s bands of N, O and F, is left out, so its count can be short.", "Energies are from the valence-band top, and states are counted down to −12 eV. A shell may have gaps between its marks, so its centre is a mean and needn't be a level. Weight in a distant band can pull a mark far out, and the centre too.", "The shares of the highest filled and the lowest empty state are means over any states that are degenerate with them. Those within 0.3 eV can differ, since a flatter band nearby can outweigh that state.", "The rest of the states lies in shells that aren't named, such as most elements' outer s, or in no orbital, as between the atoms.", "The remaining notes are on the crystal's structure and ground state.", "In a crystal of molecules, the gap in r²SCAN+rVV10 was typically 35 to 45% narrower than by G₀W₀ in our tests."], "values": {"filled_shells": {"C 2p": {"electrons_per_atom": 2.7, "centre_eV": -5.41, "lower_mark_eV": -9.7, "upper_mark_eV": -1.4}, "H 1s": {"electrons_per_atom": 0.7, "centre_eV": -5.98, "lower_mark_eV": -9.8, "upper_mark_eV": -3.3}, "O 2p": {"electrons_per_atom": 4.3, "centre_eV": -4.39, "lower_mark_eV": -8.1, "upper_mark_eV": -0.8}, "Cl 3p": {"electrons_per_atom": 5.1, "centre_eV": -3.95, "lower_mark_eV": -7.2, "upper_mark_eV": -2.1}}, "shares_within_0.3_eV_of_the_valence_band_top_percent": {"C 2p": 68, "O 2p": 28, "H 1s": 3, "Cl 3p": 1, "the rest": 1}, "shares_within_0.3_eV_of_the_conduction_band_bottom_percent": {"C 2p": 77, "O 2p": 17, "Cl 3p": 1, "H 1s": 1, "the rest": 4}, "shares_of_the_highest_filled_state_percent": {"C 2p": 67, "O 2p": 28, "H 1s": 3, "Cl 3p": 1, "the rest": 1}, "shares_of_the_lowest_empty_state_percent": {"C 2p": 75, "O 2p": 19, "Cl 3p": 2, "H 1s": 1, "the rest": 4}}, "structure": {"cell": {"a": 3.757, "b": 12.13, "c": 16.697, "alpha": 70.47, "beta": 84.27, "gamma": 86.93}, "sites": [["C", "2i", 0.0149, 0.3255, 0.3124], ["C", "2i", 0.0191, 0.1703, 0.0661], ["C", "2i", 0.0345, 0.3189, 0.3964], ["C", "2i", 0.0536, 0.9605, 0.14], ["C", "2i", 0.1133, 0.4288, 0.2488], ["C", "2i", 0.1378, 0.7438, 0.201], ["C", "2i", 0.1322, 0.0587, 0.0684], ["C", "2i", 0.1453, 0.0231, 0.7884], ["C", "2i", 0.1556, 0.4109, 0.4175], ["C", "2i", 0.1774, 0.8142, 0.8633], ["C", "2i", 0.1867, 0.8479, 0.1383], ["C", "2i", 0.2205, 0.5262, 0.2664], ["C", "2i", 0.2178, 0.6102, 0.9316], ["C", "2i", 0.2439, 0.5139, 0.352], ["C", "2i", 0.2579, 0.9126, 0.7895], ["C", "2i", 0.2896, 0.6356, 0.1918], ["C", "2i", 0.4625, 0.0167, 0.3511], ["H", "2i", 0.0227, 0.2625, 0.7402], ["H", "2i", 0.0725, 0.3986, 0.0564], ["H", "2i", 0.0818, 0.7466, 0.7031], ["H", "2i", 0.084, 0.2439, 0.009], ["H", "2i", 0.0983, 0.4372, 0.1827], ["H", "2i", 0.1786, 0.4032, 0.4831], ["H", "2i", 0.2118, 0.0981, 0.7325], ["H", "2i", 0.2814, 0.0471, 0.0129], ["H", "2i", 0.2991, 0.0279, 0.6194], ["H", "2i", 0.3241, 0.6173, 0.9884], ["H", "2i", 0.3363, 0.5355, 0.9156], ["H", "2i", 0.3466, 0.8466, 0.0807], ["H", "2i", 0.3059, 0.054, 0.3945], ["H", "2i", 0.3036, 0.9537, 0.3367], ["O", "2i", 0.3042, 0.7104, 0.8587], ["O", "2i", 0.4463, 0.8876, 0.7238], ["O", "2i", 0.451, 0.6283, 0.1256], ["Cl", "2i", 0.1014, 0.8075, 0.5217], ["Cl", "2i", 0.3968, 0.6262, 0.3824]], "relaxed_in": "r²SCAN+rVV10", "starting_structure": "a measured one from the Crystallography Open Database"}, "ground_state": {"method": "r²SCAN+rVV10", "program": "our DFT code", "energy_above_hull_meV_per_atom": 257, "magnetic_order": "none"}, "run_times": {"this_property": ["Our DFT code, r²SCAN+rVV10 single point with density of states (72 atoms, 63 k-points, 300-point k-mesh for the density of states): 7.2 min on 16 vCPUs (Intel Xeon)."]}}